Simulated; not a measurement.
{"material": "amorphous B₀.₇Ga₀.₃O₁.₅ on monolayer MoS₂", "family": "amorphous insulators on monolayer channels", "design": {"channel": "MoS2", "host": "B", "guest": "Ga", "share": 0.3, "nitrogen": 0}, "what": "one periodic stack of amorphous B₀.₇Ga₀.₃O₁.₅ and monolayer MoS₂, with two interfaces", "formula": "Ga17Mo12B39H8O88S24", "method": "A stack is periodic, with one perfect trigonal prismatic sheet of 12 formula units between the two faces of a film of the insulator. The film was melted and quenched alone by the learned potential PET-MAD, with every mass set to 25 u, and four hydrogens on each face, which extra anions balance (two H₂O in an oxide). Restraints kept it within 21 Å, the anions apart, and each hydrogen on an anion near its face. That potential, with D3's dispersion, laid the sheet on the film and set the stack's height. Then r²SCAN+rVV10 relaxed its atoms for up to about eight steps at Γ, and r²SCAN at one other k-point lined up the sheet and the film's middle by the potentials at their atoms. The insulator's edges are medians over 6 cells of the glass alone, which PET-MAD quenched and r²SCAN relaxed. They are from PBE0 with 1/ε∞ of exact exchange, in one snapshot of PET-MAD's zero-point and 300 K vibrations. The sheet is cut from the 2H crystal, as r²SCAN+rVV10 relaxes that. Its edges are the free sheet's in HSE06, each moved as spin–orbit coupling moves r²SCAN's. The code is our DFT code, but for the crystal, the spin–orbit shifts and the glass's ε∞, which are VASP's.", "check_against_measurements": {"summary": "This method failed its check, against 20 barriers for holes by photoemission on MoS₂ and WS₂ of one or more layers. A change of insulator was 1.31 eV off (root mean square), where 0.5 was allowed and predicting no change gives 1.28. The values were 1.0 eV off, and the worst, one each of TiO₂ and ZnO, 2.5 eV. Three changes of channel on silica were 0.95 eV off, against 0.57. Six conduction edges by internal photoemission were from 0.4 eV too low to 1.4 eV too high. These figures are from before hydrogen was tethered to the anions in the melt. The channel's gap, which the barrier for electrons subtracts, is unchecked, as are the density, the permittivity and the bonds.", "properties": {}}, "caveats": ["The barriers rest on the dipoles of the film's faces, which the potential and the assumed amount of hydrogen set, and the standard errors leave that out. The potential feels no long-range field, and nothing keeps a film unpolarised. So a stack's barriers are for the film's middle, between faces whose own can differ by 2 eV. An insulator that is grown on a sheet may meet it quite differently, and its screening of the sheet's gap isn't included.", "A stack has a gap if r²SCAN gives it over 0.3 eV at its one k-point. The others are averaged in, and the mean is unsound if they are the majority.", "By our own rule, a cell is partly crystallised if its cations' strongest Bragg peak is over half a perfect crystal's. Glassy ones have 0.15 to 0.4 of it, and some lie between.", "The hybrid's gaps of these glasses can miss those of real films by about 2 eV either way. Silica's is 9.9 eV against a measured 8.9 (Afanas'ev and Stesmans, 2000).", "The quick quench leaves defects in some films, such as molecules of water, or silicon with under four anions."], "this_stack": {"electron_barrier_ev": 1.588, "hole_barrier_ev": 4.328, "r2scan_gap_at_one_k_point_ev": 2.0}, "mean_of_all_stacks": {"electron_barrier_ev": 2.111, "hole_barrier_ev": 3.804, "percent_with_a_gap": 93.75}, "partly_crystallised": false, "strongest_bragg_peak_of_the_cations": 0.153, "closest_pair_across_without_hydrogen": {"atoms": "S–B", "angstrom": 3.04}, "hydrogens_on_no_anion": 0, "oxygens_with_two_or_more_hydrogens": 1, "quench_ps": 15.6, "structure_from_learned_potential": {"lattice_angstrom": [[11.0, 0.0, 0.0], [-5.5, 9.526, 0.0], [0.0, 0.0, 26.209]], "sites_fractional": [["Mo", 0.1493, 0.6545, 0.0574], ["S", 0.8162, 0.3199, 0.9979], ["S", 0.8156, 0.3215, 0.1164], ["Mo", 0.3148, 0.9864, 0.057], ["S", 0.9836, 0.655, 0.9977], ["S", 0.9821, 0.6542, 0.1165], ["Mo", 0.1496, 0.1537, 0.0568], ["S", 0.8164, 0.8209, 0.998], ["S", 0.8158, 0.8203, 0.1168], ["Mo", 0.3159, 0.4876, 0.0575], ["S", 0.9826, 0.154, 0.9981], ["S", 0.9839, 0.154, 0.1165], ["Mo", 0.4816, 0.8205, 0.0579], ["S", 0.1498, 0.4879, 0.9982], ["S", 0.1494, 0.4882, 0.1168], ["Mo", 0.4816, 0.3195, 0.0564], ["S", 0.1487, 0.9868, 0.9977], ["S", 0.1491, 0.9877, 0.1164], ["Mo", 0.649, 0.6546, 0.0569], ["S", 0.3154, 0.3214, 0.9976], ["S", 0.3159, 0.3199, 0.116], ["Mo", 0.8158, 0.9869, 0.0576], ["S", 0.4814, 0.655, 0.9984], ["S", 0.4828, 0.6542, 0.1169], ["Mo", 0.6484, 0.1533, 0.0575], ["S", 0.3159, 0.8202, 0.998], ["S", 0.3151, 0.8214, 0.1169], ["Mo", 0.8165, 0.4877, 0.0566], ["S", 0.482, 0.1524, 0.9975], ["S", 0.481, 0.1533, 0.1162], ["Mo", 0.9826, 0.8207, 0.0573], ["S", 0.6495, 0.4876, 0.9972], ["S", 0.6485, 0.4868, 0.1149], ["Mo", 0.9833, 0.3208, 0.0575], ["S", 0.648, 0.9865, 0.9986], ["S", 0.6491, 0.9878, 0.1171], ["B", 0.7504, 0.6639, 0.2622], ["O", 0.8648, 0.8241, 0.3801], ["O", 0.607, 0.2442, 0.4507], ["O", 0.0477, 0.9143, 0.552], ["B", 0.4042, 0.5149, 0.5154], ["O", 0.3797, 0.2808, 0.3921], ["Ga", 0.4105, 0.7923, 0.2997], ["B", 0.6417, 0.1599, 0.5821], ["B", 0.5688, 0.4362, 0.2276], ["O", 0.5278, 0.0744, 0.6119], ["Ga", 0.6122, 0.0742, 0.7893], ["B", 0.2526, 0.1869, 0.3726], ["B", 0.5885, 0.8252, 0.6192], ["B", 0.0513, 0.8152, 0.7668], ["Ga", 0.729, 0.6021, 0.7483], ["O", 0.1449, 0.7698, 0.4834], ["O", 0.8204, 0.3072, 0.7127], ["O", 0.8233, 0.7, 0.5623], ["O", 0.088, 0.3311, 0.4409], ["B", 0.7479, 0.3753, 0.7207], ["O", 0.8212, 0.2125, 0.3676], ["B", 0.6882, 0.9703, 0.7017], ["O", 0.3772, 0.5923, 0.726], ["O", 0.4403, 0.92, 0.3616], ["O", 0.7857, 0.4754, 0.756], ["Ga", 0.1193, 0.395, 0.592], ["O", 0.7112, 0.3, 0.5879], ["B", 0.7091, 0.9879, 0.5519], ["B", 0.956, 0.3429, 0.6966], ["O", 0.3216, 0.3873, 0.7835], ["O", 0.8736, 0.7831, 0.2493], ["Ga", 0.5285, 0.1198, 0.6761], ["O", 0.7841, 0.6148, 0.8637], ["O", 0.7448, 0.0821, 0.83], ["O", 0.5403, 0.1676, 0.3359], ["O", 0.3143, 0.766, 0.4266], ["B", 0.202, 0.0948, 0.2841], ["B", 0.1727, 0.5679, 0.334], ["O", 0.28, 0.155, 0.7961], ["O", 0.337, 0.755, 0.6798], ["O", 0.6179, 0.0406, 0.7185], ["O", 0.7713, 0.9461, 0.733], ["O", 0.6387, 0.645, 0.8019], ["O", 0.562, 0.3102, 0.2224], ["Ga", 0.8819, 0.3972, 0.3783], ["O", 0.6715, 0.9323, 0.6517], ["B", 0.4607, 0.8066, 0.831], ["B", 0.5508, 0.4055, 0.6788], ["B", 0.117, 0.1683, 0.6506], ["O", 0.2622, 0.5345, 0.3596], ["O", 0.4453, 0.0083, 0.4453], ["Ga", 0.7048, 0.6212, 0.5083], ["O", 0.7899, 0.9666, 0.8976], ["O", 0.991, 0.7873, 0.6271], ["O", 0.4003, 0.5162, 0.4649], ["Ga", 0.5435, 0.2835, 0.3849], ["O", 0.5625, 0.4988, 0.7143], ["B", 0.9509, 0.7992, 0.5773], ["Ga", 0.3189, 0.8416, 0.7345], ["O", 0.4755, 0.9741, 0.2772], ["O", 0.0926, 0.9853, 0.2595], ["O", 0.7383, 0.7461, 0.4587], ["O", 0.034, 0.7586, 0.4063], ["Ga", 0.2328, 0.3959, 0.7154], ["Ga", 0.2402, 0.088, 0.7326], ["O", 0.9825, 0.2603, 0.539], ["O", 0.8298, 0.7251, 0.6939], ["B", 0.3683, 0.6468, 0.6758], ["B", 0.8035, 0.1318, 0.4091], ["O", 0.9946, 0.0464, 0.6532], ["B", 0.0854, 0.8245, 0.4513], ["O", 0.0342, 0.5164, 0.3453], ["Ga", 0.0069, 0.4092, 0.4957], ["B", 0.7007, 0.9782, 0.8646], ["O", 0.5565, 0.2007, 0.792], ["O", 0.2123, 0.2141, 0.6946], ["O", 0.6823, 0.0711, 0.4381], ["B", 0.9916, 0.8575, 0.278], ["O", 0.2327, 0.0912, 0.3346], ["O", 0.159, 0.2573, 0.6121], ["Ga", 0.9063, 0.9205, 0.7019], ["O", 0.9052, 0.1026, 0.4247], ["O", 0.0859, 0.9454, 0.4624], ["B", 0.6713, 0.6306, 0.8534], ["O", 0.7296, 0.4302, 0.3938], ["B", 0.3601, 0.2937, 0.8035], ["B", 0.5851, 0.1102, 0.4462], ["O", 0.4457, 0.8879, 0.7928], ["B", 0.6159, 0.7117, 0.328], ["O", 0.2294, 0.6631, 0.2947], ["B", 0.4891, 0.0339, 0.3233], ["O", 0.8701, 0.3933, 0.4521], ["Ga", 0.2579, 0.4942, 0.4253], ["O", 0.2725, 0.5049, 0.6507], ["O", 0.2875, 0.2119, 0.2566], ["B", 0.741, 0.7639, 0.4083], ["O", 0.8509, 0.5438, 0.6517], ["O", 0.0615, 0.9287, 0.7394], ["O", 0.6221, 0.7331, 0.3801], ["O", 0.8385, 0.0072, 0.5412], ["O", 0.6286, 0.2825, 0.8763], ["O", 0.3561, 0.0219, 0.7099], ["O", 0.4842, 0.3497, 0.8302], ["O", 0.0513, 0.3445, 0.7292], ["B", 0.2088, 0.704, 0.462], ["O", 0.4481, 0.4439, 0.2301], ["O", 0.5293, 0.5521, 0.5416], ["O", 0.1313, 0.179, 0.3895], ["O", 0.0061, 0.635, 0.8568], ["O", 0.6126, 0.3159, 0.6926], ["O", 0.5913, 0.6281, 0.8922], ["O", 0.0155, 0.8038, 0.3213], ["O", 0.3855, 0.665, 0.8309], ["O", 0.6826, 0.0951, 0.5462], ["O", 0.4827, 0.3842, 0.6347], ["O", 0.4974, 0.691, 0.6388], ["B", 0.9685, 0.7967, 0.3696], ["O", 0.2989, 0.4789, 0.5523], ["Ga", 0.4464, 0.5787, 0.7873], ["O", 0.6977, 0.5576, 0.2275], ["O", 0.7227, 0.4753, 0.4886], ["B", 0.0447, 0.2026, 0.4189], ["Ga", 0.4274, 0.5036, 0.6071], ["B", 0.4011, 0.8999, 0.412], ["B", 0.3131, 0.3391, 0.2407], ["B", 0.0644, 0.9872, 0.5086], ["B", 0.7383, 0.3983, 0.4522], ["O", 0.5445, 0.7471, 0.2956], ["O", 0.1521, 0.7816, 0.7686], ["B", 0.5573, 0.2758, 0.8332], ["B", 0.9623, 0.1279, 0.5302], ["O", 0.9777, 0.3664, 0.645], ["O", 0.2033, 0.3637, 0.2357], ["B", 0.9073, 0.6598, 0.8383], ["O", 0.0686, 0.1138, 0.5101], ["O", 0.9247, 0.7387, 0.7934], ["O", 0.8565, 0.1793, 0.2213], ["O", 0.6076, 0.8537, 0.5689], ["Ga", 0.8826, 0.4383, 0.604], ["O", 0.1721, 0.5687, 0.4706], ["O", 0.5609, 0.8713, 0.8679], ["O", 0.0345, 0.4995, 0.5609], ["B", 0.8905, 0.6797, 0.655], ["O", 0.6862, 0.6471, 0.3081], ["H", 0.9523, 0.2213, 0.2331], ["H", 0.2324, 0.4596, 0.227], ["H", 0.6524, 0.3162, 0.2227], ["H", 0.7998, 0.1277, 0.2501], ["H", 0.0846, 0.6649, 0.8337], ["H", 0.8821, 0.0483, 0.8969], ["H", 0.6249, 0.342, 0.9024], ["H", 0.5243, 0.6588, 0.8855]]}, "structure_after_r2scan": {"lattice_angstrom": [[11.0, 0.0, 0.0], [-5.5, 9.526, 0.0], [0.0, 0.0, 26.209]], "sites_fractional": [["Mo", 0.1229, 0.6439, 0.0569], ["S", 0.7898, 0.3102, 0.9972], ["S", 0.79, 0.3111, 0.1164], ["Mo", 0.2894, 0.9772, 0.0569], ["S", 0.9567, 0.6444, 0.9972], ["S", 0.9564, 0.6437, 0.1166], ["Mo", 0.1231, 0.1438, 0.057], ["S", 0.7898, 0.8102, 0.9975], ["S", 0.7891, 0.8098, 0.1167], ["Mo", 0.2895, 0.4776, 0.0567], ["S", 0.9563, 0.1435, 0.9975], ["S", 0.9565, 0.1439, 0.1166], ["Mo", 0.4564, 0.811, 0.057], ["S", 0.1227, 0.4773, 0.9972], ["S", 0.1231, 0.4773, 0.1165], ["Mo", 0.4561, 0.3101, 0.0567], ["S", 0.1225, 0.977, 0.9974], ["S", 0.1231, 0.9774, 0.1167], ["Mo", 0.6229, 0.6438, 0.0566], ["S", 0.2895, 0.3105, 0.9972], ["S", 0.2901, 0.3115, 0.116], ["Mo", 0.7896, 0.9768, 0.057], ["S", 0.4559, 0.6447, 0.9974], ["S", 0.4564, 0.6439, 0.1165], ["Mo", 0.6229, 0.144, 0.057], ["S", 0.2897, 0.8106, 0.9973], ["S", 0.2895, 0.8106, 0.1166], ["Mo", 0.7903, 0.4773, 0.0567], ["S", 0.4562, 0.1434, 0.9973], ["S", 0.4557, 0.1436, 0.1166], ["Mo", 0.9562, 0.8104, 0.0571], ["S", 0.6231, 0.4764, 0.9971], ["S", 0.6233, 0.4773, 0.1156], ["Mo", 0.9564, 0.3105, 0.0569], ["S", 0.6232, 0.9775, 0.9974], ["S", 0.6231, 0.9775, 0.1167], ["B", 0.7733, 0.6554, 0.2674], ["O", 0.8538, 0.8257, 0.3785], ["O", 0.6173, 0.2574, 0.4535], ["O", 0.0572, 0.9201, 0.5531], ["B", 0.4109, 0.5159, 0.515], ["O", 0.3806, 0.2866, 0.3948], ["Ga", 0.4267, 0.8049, 0.3026], ["B", 0.6439, 0.1561, 0.5813], ["B", 0.6105, 0.426, 0.23], ["O", 0.5301, 0.0694, 0.6112], ["Ga", 0.6173, 0.0775, 0.7897], ["B", 0.2636, 0.2106, 0.365], ["B", 0.5958, 0.8245, 0.6188], ["B", 0.0525, 0.8098, 0.7669], ["Ga", 0.7273, 0.597, 0.7471], ["O", 0.1302, 0.7542, 0.4844], ["O", 0.8238, 0.3045, 0.7114], ["O", 0.8251, 0.7148, 0.5633], ["O", 0.1047, 0.3367, 0.4377], ["B", 0.7498, 0.3714, 0.7193], ["O", 0.8394, 0.2291, 0.3656], ["B", 0.6896, 0.9676, 0.7019], ["O", 0.3842, 0.5853, 0.7251], ["O", 0.45, 0.9282, 0.3652], ["O", 0.7891, 0.474, 0.7534], ["Ga", 0.1235, 0.3973, 0.5907], ["O", 0.7139, 0.296, 0.5877], ["B", 0.7155, 0.9875, 0.5505], ["B", 0.9594, 0.3417, 0.6947], ["O", 0.3195, 0.3818, 0.7842], ["O", 0.8949, 0.7799, 0.2584], ["Ga", 0.53, 0.1144, 0.6754], ["O", 0.779, 0.5948, 0.8598], ["O", 0.7516, 0.0836, 0.8287], ["O", 0.5517, 0.1768, 0.3426], ["O", 0.3157, 0.7778, 0.4298], ["B", 0.2147, 0.1256, 0.2702], ["B", 0.1816, 0.5919, 0.3354], ["O", 0.2793, 0.1496, 0.7959], ["O", 0.3471, 0.7552, 0.6818], ["O", 0.6206, 0.0391, 0.7188], ["O", 0.7702, 0.9398, 0.7333], ["O", 0.6376, 0.6386, 0.8006], ["O", 0.593, 0.2969, 0.2228], ["Ga", 0.8891, 0.4101, 0.3765], ["O", 0.674, 0.9323, 0.6517], ["B", 0.4672, 0.8038, 0.8275], ["B", 0.5522, 0.3987, 0.6772], ["B", 0.1152, 0.1647, 0.6508], ["O", 0.2709, 0.5554, 0.3601], ["O", 0.4587, 0.0188, 0.4489], ["Ga", 0.7125, 0.6278, 0.5083], ["O", 0.8123, 0.9552, 0.8868], ["O", 0.9939, 0.7887, 0.6275], ["O", 0.4108, 0.523, 0.4646], ["Ga", 0.548, 0.297, 0.3879], ["O", 0.5621, 0.4898, 0.7133], ["B", 0.9561, 0.807, 0.578], ["Ga", 0.3242, 0.8415, 0.7357], ["O", 0.5172, 0.9922, 0.2831], ["O", 0.0971, 0.0022, 0.2574], ["O", 0.7336, 0.7479, 0.4585], ["O", 0.0112, 0.7506, 0.4098], ["Ga", 0.2368, 0.3922, 0.7138], ["Ga", 0.2406, 0.0836, 0.7324], ["O", 0.9893, 0.2632, 0.5361], ["O", 0.8285, 0.7212, 0.6931], ["B", 0.3753, 0.6451, 0.6762], ["B", 0.817, 0.1467, 0.4069], ["O", 0.9932, 0.0426, 0.6541], ["B", 0.0765, 0.8165, 0.4531], ["O", 0.0423, 0.5382, 0.3461], ["Ga", 0.0176, 0.4125, 0.4931], ["B", 0.7184, 0.9699, 0.8576], ["O", 0.562, 0.2041, 0.7912], ["O", 0.214, 0.2098, 0.6938], ["O", 0.6948, 0.0883, 0.4354], ["B", 0.0112, 0.8804, 0.2829], ["O", 0.2748, 0.1649, 0.3179], ["O", 0.1536, 0.2546, 0.6127], ["Ga", 0.9065, 0.9155, 0.7025], ["O", 0.9155, 0.113, 0.4229], ["O", 0.0945, 0.9462, 0.4634], ["B", 0.671, 0.6196, 0.852], ["O", 0.7369, 0.4414, 0.3959], ["B", 0.3583, 0.2884, 0.804], ["B", 0.5974, 0.1244, 0.4469], ["O", 0.45, 0.8944, 0.7944], ["B", 0.6115, 0.6974, 0.3266], ["O", 0.2409, 0.6929, 0.2982], ["B", 0.5118, 0.0465, 0.3286], ["O", 0.8815, 0.4006, 0.4505], ["Ga", 0.271, 0.5036, 0.4239], ["O", 0.278, 0.5054, 0.6497], ["O", 0.2836, 0.2173, 0.2315], ["B", 0.7315, 0.7579, 0.4076], ["O", 0.8484, 0.5424, 0.648], ["O", 0.0615, 0.9244, 0.7402], ["O", 0.6103, 0.7134, 0.3792], ["O", 0.8456, 0.0099, 0.5391], ["O", 0.6145, 0.2631, 0.8781], ["O", 0.3582, 0.0193, 0.7096], ["O", 0.4817, 0.3443, 0.831], ["O", 0.0548, 0.3409, 0.7266], ["B", 0.2096, 0.7044, 0.4637], ["O", 0.4964, 0.4458, 0.2303], ["O", 0.5357, 0.5526, 0.5417], ["O", 0.1316, 0.1773, 0.3817], ["O", 0.9991, 0.6102, 0.8525], ["O", 0.6152, 0.3107, 0.691], ["O", 0.5922, 0.6189, 0.8908], ["O", 0.049, 0.8603, 0.3307], ["O", 0.3768, 0.6645, 0.826], ["O", 0.6851, 0.0924, 0.5448], ["O", 0.4838, 0.3792, 0.6333], ["O", 0.5051, 0.6901, 0.6384], ["B", 0.9682, 0.8124, 0.3731], ["O", 0.3043, 0.4751, 0.5519], ["Ga", 0.4434, 0.5721, 0.789], ["O", 0.7422, 0.543, 0.2368], ["O", 0.7458, 0.4895, 0.4912], ["B", 0.0555, 0.2088, 0.4141], ["Ga", 0.4335, 0.5032, 0.6064], ["B", 0.409, 0.9103, 0.4155], ["B", 0.3559, 0.3606, 0.2387], ["B", 0.0742, 0.9915, 0.509], ["B", 0.7515, 0.4092, 0.453], ["O", 0.5366, 0.7297, 0.2943], ["O", 0.1546, 0.7781, 0.7677], ["B", 0.5535, 0.2691, 0.8343], ["B", 0.9696, 0.1311, 0.5279], ["O", 0.9809, 0.37, 0.6434], ["O", 0.2792, 0.4193, 0.2552], ["B", 0.9042, 0.6424, 0.8356], ["O", 0.0778, 0.1177, 0.5096], ["O", 0.9259, 0.7311, 0.7929], ["O", 0.7929, 0.2221, 0.2418], ["O", 0.6168, 0.8535, 0.5686], ["Ga", 0.8852, 0.4391, 0.601], ["O", 0.1863, 0.5726, 0.4723], ["O", 0.5827, 0.8526, 0.8582], ["O", 0.0394, 0.5008, 0.5593], ["B", 0.8902, 0.6781, 0.6534], ["O", 0.6868, 0.6386, 0.3074], ["H", 0.8839, 0.2317, 0.2465], ["H", 0.3382, 0.5185, 0.2617], ["H", 0.6766, 0.289, 0.2281], ["H", 0.7244, 0.1305, 0.2548], ["H", 0.0803, 0.6436, 0.8306], ["H", 0.903, 0.0391, 0.8878], ["H", 0.603, 0.3119, 0.9066], ["H", 0.5554, 0.6824, 0.887]]}, "definitions": "The barrier for holes is the channel's valence edge less the insulator's, and that for electrons is the insulator's conduction edge less the channel's. By our own rule, the glass's valence edge passes over one filled level for every 20 anions, which in oxides usually puts it 0.2 to 0.7 eV under the highest, and with nitrogen can put it further. Its conduction edge passes over up to as many empty levels that are spread over fewer than ten atoms.", "run_times": ["r²SCAN and HSE06 on the channel in our DFT code, 2 runs (3 to 12 atoms): 8 to 30 s each on 16 vCPUs (AMD EPYC, Intel Xeon).", "melt, quench and vibrations of the glass with PET-MAD, 6 runs (125 atoms): 2,180 to 3,093 s each on 4 vCPUs (AMD EPYC).", "r²SCAN relaxation of the glass in our DFT code, 6 runs (125 atoms): 155 to 1,099 s each on 16 vCPUs (AMD EPYC, Intel Xeon).", "levels of the glass in our DFT code, once with HSE06 and twice with dielectric-dependent PBE0, 6 runs (125 atoms): 284 to 524 s each on 16 vCPUs (AMD EPYC).", "melt and quench of the film with PET-MAD, 16 runs (152 atoms): 1,976 to 7,142 s each on 4 vCPUs (AMD EPYC).", "relaxation of the sheet on the film with PET-MAD and D3, 16 runs (188 atoms): 478 to 788 s each on 4 vCPUs (AMD EPYC, Intel Xeon).", "r²SCAN+rVV10 relaxation of the stack in our DFT code, 16 runs (188 atoms): 61 to 130 s each on 16 vCPUs (AMD EPYC)."]}